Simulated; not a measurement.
{"formula": "Cd4As2Br3", "space_group": "Pa-3", "property": "relaxed structure and ground state", "method": {"name": "AM05", "program": "VASP 6.6.1", "in_general": "The crystal is relaxed with density functional theory in VASP, a plane-wave PAW code, using AM05, a GGA functional, with spin. DFT starts from a learned potential's guess (PET-MAD or PET-OMat) where that lies near the starting structure, and from the starting structure too where the guess goes far. A few collinear magnetic orders are tried wherever a moment survives, and the relaxation keeps the starting symmetry unless such an order lowers it. All this is at 0 K, for perfectly ordered crystals, without zero-point energy, spin–orbit coupling, a Hubbard U or long-range dispersion forces. VASP gives the energies, forces and stresses, and our own optimiser moves the atoms and the cell, with the stress corrected for the finite cutoff."}, "structure": {"cell": {"a": 12.731}, "sites": [["Cd", "8c", 0.223, 0.223, 0.223], ["Cd", "24d", 0.0131, 0.7487, 0.469], ["As", "8c", 0.1072, 0.1072, 0.1072], ["As", "8c", 0.4454, 0.4454, 0.4454], ["Br", "24d", 0.0705, 0.7297, 0.6822]], "relaxed_in": "AM05", "starting_structure": "a measured one from the Crystallography Open Database", "before_relaxation": {"space_group": "Pa-3", "cell": {"a": 12.625}, "sites": [["Cd", "8c", 0.2197, 0.2197, 0.2197], ["Cd", "24d", 0.0124, 0.7491, 0.4737], ["As", "8c", 0.1024, 0.1024, 0.1024], ["As", "8c", 0.4452, 0.4452, 0.4452], ["Br", "24d", 0.0683, 0.738, 0.6875]]}}, "values": {"volume_Å3_per_atom": 28.66, "density_g_per_cm3": 5.4, "formation_energy_eV_per_atom": -0.463, "band_gap_eV": 1.11, "least_direct_gap_eV": 1.11, "magnetic_order": "none"}, "measured": ["Measured at 150 K: a = 12.625 Å (Kars et al., Acta Crystallographica E, 2014; COD 2239407). The relaxed volume is 2.5% larger. In the measured cell, the relaxed fractional coordinates put every atom within 0.13 Å of its measured place."], "notes_on_the_results": {"notes": ["Relaxed Cd₄As₂Br₃: space group Pa-3, 72 atoms in the primitive cell, 28.66 Å³ per atom, 5.40 g/cm³", "Neighbours: Cd1 has 1 As at 2.55 Å and 3 Br at 2.75 Å [CdAsBr₃, with angles of 91 and 125°]. Cd2 has 2 As at 2.56 and 2.58 Å and 2 Br at 2.82 and 2.93 Å [CdAs₂Br₂, with angles of 84 to 140°]. As1 has 4 Cd (1 at 2.55 and 3 at 2.56 Å). As2 has 1 As at 2.41 Å and 3 Cd at 2.58 Å. Br has 3 Cd (1 at 2.75, 1 at 2.82 and 1 at 2.93 Å). The shortest Cd–Cd distance is 3.89 Å.", "Formation energy: −0.463 eV per atom, from hcp Cd (space group P6_3/mmc), grey As (space group R-3m) and solid Br₂ (space group Cmce).", "Magnetism: no moments survive from a start with parallel spins.", "Band gap (AM05): 1.11 eV, direct, at Γ."]}, "run_times": {"this_calculation": ["The learned potential PET-MAD, first guess at the structure, which DFT may not use (72 atoms): 17 s on 4 vCPUs (AMD EPYC).", "VASP, AM05 single point, 2 runs (72 atoms): 14 min (4 k-points, spin-polarised, light settings) and 16 min (3×3×3 k-mesh) on 32 vCPUs (AMD EPYC).", "The learned potential PET-OMat, finite-difference Hessian to precondition DFT's relaxation (72 atoms): 14 s on 4 vCPUs (AMD EPYC).", "VASP, AM05 relaxation (72 atoms, 4 k-points, 3 steps): 28 min on 32 vCPUs (Intel Xeon).", "VASP, AM05 single point with band energies (72 atoms, 4 k-points, bands at 8 k-points): 32 min on 32 vCPUs (AMD EPYC).", "Together these used 48 vCPU-hours."]}}